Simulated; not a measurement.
{"formula": "Ba2CuWO6", "space_group": "C2/m", "property": "band gap", "method": {"name": "HSE06, without phonons or spin–orbit coupling, but for the values that name the coupling", "program": "dft", "known_error": "In our tests on nine magnetic oxides of copper, HSE06's gap was always wider than the measured one, by 1.4 eV on average."}, "notes": ["HSE06's band edges were sought on its k-mesh, at points where the ground state's bands lie at or near their edges, and where its own levels pointed to a narrower gap. So a place that symmetry doesn't fix is usually taken from those bands, and is only rough.", "Excitations within a partly filled d shell can absorb light far below this gap.", "That is with the moments along c, and is only an estimate, since a magnet's band edges may be other states in the two methods.", "Coordinates of k are in the reciprocal axes of the conventional cell.", "The remaining notes are on the crystal's structure and ground state.", "r²SCAN can choose the wrong magnetic order, or give one to a crystal that really has none."], "caution": "The crystal's structure or ground state is in some doubt; see the notes after the results.", "structure": {"cell": {"a": 10.242, "b": 5.695, "c": 10.022, "beta": 107.91}, "sites": [["Ba", "4i", 0.1296, 0, 0.3791], ["Ba", "4i", 0.2829, 0, 0.8502], ["Cu", "4i", 0.4046, 0, 0.2156], ["W", "2a", 0, 0, 0], ["W", "2d", 0, 0.5, 0.5], ["O", "4i", 0.1825, 0, 0.127], ["O", "4i", 0.3643, 0, 0.5959], ["O", "8j", 0.0513, 0.2417, 0.8908], ["O", "8j", 0.1037, 0.2679, 0.6308]], "relaxed_in": "r²SCAN", "starting_structure": "a calculated one from the Alexandria database"}, "values": {"band_gap_eV": 3.53, "gap_type": "indirect, but nearly direct", "valence_top_at": "near k = (0, 0.18, 0)", "conduction_bottom_at": "near k = (0, 0.35, 0.5)", "least_direct_gap_eV": 3.56, "least_direct_gap_at": "near k = (0, 0.2, 0)", "band_gap_with_spin_orbit_eV": 3.53, "sizes_of_the_largest_moments_within_atomic_spheres_μB": {"Cu": 0.74}}, "ground_state": {"method": "r²SCAN", "program": "dft", "energy_above_hull_meV_per_atom": 37, "band_gap_eV": 1.15, "band_gap_with_spin_orbit_eV": 1.14, "magnetic_order": "antiferromagnetic"}, "notes_on_the_results": {"notes": ["Spin–orbit coupling doesn't change the gap in r²SCAN on this structure, and so is taken not to change HSE06's.", "The remaining notes are on the crystal's structure and ground state.", "The crystal's relaxation began in space group R-3m with 20 atoms in the primitive cell, and didn't keep that symmetry.", "Another structure of this formula, one from the Materials Project in space group I4/mmm, lies 25 meV per atom below the crystal.", "Against the structure on which the magnetic orders were first compared, the lowest one's relaxation strains the crystal by up to 3.2% and shifts atoms by up to 0.26 Å."]}, "run_times": {"this_property": ["HSE06 single point with band energies (20 atoms, 24 k-points, bands at 7 k-points, spin-polarised): 57 s on 16 vCPUs (AMD EPYC)."]}}